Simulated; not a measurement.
{"formula": "SrPd2In", "space_group": "Pmma", "property": "optical response and colour of a metal", "method": {"name": "r²SCAN", "program": "dft", "known_error": "In our tests on 21 metals, its reflectance near 633 nm missed the measured one by 4 percentage points in the median, but by 19 to 28 in copper, TiN and AuAl₂, and in an earlier test by 38 in VN."}, "notes": ["The spectrum is that of independent particles, without local fields or spin–orbit coupling. The free electrons' damping isn't calculated, but taken as 0.1 eV. The transitions between bands are smeared by 0.1 eV, and their lifetimes, which would smooth peaks and dips, are left out.", "A reflectance is a flat surface's at normal incidence, and the colour is that of its mirror reflection in daylight. They and ε are means over polarisations. The film is free-standing and has that mean ε, and the sunlight is AM1.5G. The sphere is far smaller than the wavelength, and a value for a range is a mean over photon energy.", "The lowest plasmon is taken as the first energy at which ε₁ rises through zero with an ε₂ under 2, or under 5 if that zero is sharp. The strongest peak of energy loss can lie far higher. Over 8 eV ε₁ often grazes zero, so the plasmon can be many eV wide, and another zero could have counted. Its energy hasn't been tested against measurement."], "values": {"unscreened_plasma_energy_of_free_electrons_eV": 4.53, "least_unscreened_plasma_energy_over_polarisations_eV": 4.11, "polarisation_of_plasmon_and_onset": "along a", "lowest_plasmon_eV": 9.92, "interband_onset_eV": null, "reflectance_percent": {"450 nm": 53, "550 nm": 58, "633 nm": 62, "650 nm": 62}, "permittivity_at_633_nm": {"ε1": -8.1, "ε2": 15}, "interband_ε2": {"0.5 eV": 32, "0.75 eV": 37, "1 eV": 31, "1.25 eV": 25, "1.5 eV": 22, "2 eV": 14, "3 eV": 8.0, "5 eV": 3.7}, "plasmonic_quality_−ε1/ε2_at_633_nm": 0.56, "colour_CIELAB": {"L*": 80, "a*": 1, "b*": 4, "C*": 4}, "sunlight_absorbed_by_an_opaque_piece_percent": 38, "daylight_through_a_10_nm_film_percent": 33, "width_of_hyperbolic_range_eV": 0.0, "absorption_of_a_small_sphere_in_water_um2_per_um3": {"400 to 700 nm": 24, "700 to 1350 nm": 5.8}, "mean_interband_ε2_from_800_to_2500_nm": 29}, "structure": {"cell": {"a": 5.651, "b": 4.477, "c": 7.189}, "sites": [["Sr", "2e", 0.25, 0, 0.2823], ["Pd", "2b", 0, 0.5, 0], ["Pd", "2e", 0.25, 0, 0.8632], ["In", "2f", 0.25, 0.5, 0.6592]], "relaxed_in": "r²SCAN", "starting_structure": "a calculated one from the Alexandria database"}, "ground_state": {"method": "r²SCAN", "program": "dft", "energy_above_hull_meV_per_atom": 43, "magnetic_order": "none"}, "notes_on_the_results": {"notes": ["The free electrons' plasma energy is 4.53 eV (4.7 along a, 4.7 along b and 4.1 along c). The plasmon is given for light polarised along a, where the crystal conducts best. That polarisation's ε₁ first rises through zero at 5.19 eV, but with an ε₂ of 2.9 that is too damped to count as a plasmon. With such a loss a zero counts only if its width is under a fifth of its energy, and this one's width is 3.00 eV. The lowest zero that is sharp, or has little loss, is the plasmon at 9.92 eV.", "For light polarised along a, the ε₂ of the transitions between bands is already over 1 at 0.3 eV, the lowest energy that is looked at, so no onset is given. A clear window, in which it stays under 1 just above the plasmon, is looked for only where the plasmon lies under 5 eV.", "At 633 nm, depending on the polarisation, it reflects 61% along a, 65% along b and 59% along c, a contrast of 6 points.", "The absorption of a small sphere of it in water has no strong, clear peak between 0.5 and 5 eV, but rises to 96 μm² per μm³ by 5 eV. The sphere's plasmon needs ε₁ near −3.5 and a small ε₂.", "From 5.19 eV to 8 eV, the highest that is looked at, ε₁ is negative for one polarisation and positive for another, and that is the widest of several such stretches. But to count as hyperbolic it has to be larger in size than ε₂ in both, and no such range is 0.05 eV wide. Within that stretch it comes nearest at 7.38 eV, where ε is 0.28 + 2.7i along a, 0.84 + 3.0i along b and −0.66 + 2.4i along c.", "The remaining notes are on the crystal's structure and ground state.", "Another structure of this formula, one from OQMD in space group P6_3/mmc, lies 31 meV per atom below the crystal."]}, "run_times": {"this_property": ["r²SCAN single point with independent-particle optics (8 atoms, 320 k-points, 160-point k-mesh for the optics, 142 bands, k·p interpolation between the k-points): 2.4 min on 4 vCPUs (Intel Xeon)."]}}